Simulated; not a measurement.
{"formula": "In4As3S", "space_group": "I-42m", "property": "plasma frequency and Fermi velocity", "method": {"name": "r²SCAN+rVV10", "program": "The DFT code and BoltzTraP2 26.3.1", "known_error": "In our tests on 28 metals, its plasma frequencies missed the measured ones by 13% in the median and were mostly too high, most of all in the magnets Fe and FeSn, at 1.7 and 2.6 times the measured."}, "notes": ["BoltzTraP2 interpolated the bands from 288 irreducible k-points. The sums over the Fermi surface are at 300 K, without spin–orbit coupling. The plasma frequency is Drude's, unscreened. All electrons are taken to have one mean free path λ, which isn't calculated. Correlations that make electrons heavier are left out."], "structure": {"cell": {"a": 6.129, "c": 12.191}, "sites": [["In", "8i", 0.2497, 0.2497, 0.375], ["As", "2a", 0, 0, 0], ["As", "4d", 0, 0.5, 0.25], ["S", "2b", 0, 0, 0.5]], "relaxed_in": "r²SCAN+rVV10", "starting_structure": "a calculated one from the Alexandria database"}, "values": {"plasma_frequency_eV": 3.37, "rms_fermi_velocity_1e5_m_per_s": 7.05, "resistivity_times_mean_free_path_1e-16_ohm_m2": 31.1, "lowest_plasma_frequency_eV": 3.12, "highest_plasma_frequency_eV": 3.49, "resistivity_times_mean_free_path_along_best_axis_1e-16_ohm_m2": 29.4, "resistivity_times_mean_free_path_along_worst_axis_1e-16_ohm_m2": 35.1}, "ground_state": {"method": "r²SCAN+rVV10", "program": "dft", "energy_above_hull_meV_per_atom": 112, "magnetic_order": "none"}, "notes_on_the_results": {"notes": ["The plasma frequency is 3.49 eV in the ab plane and 3.12 along c, with a root mean square of 3.37. On their own k-mesh, these sums have 0.25 states per eV and atom at the Fermi level.", "The resistivity times λ is 29.4 × 10⁻¹⁶ Ω m² in the ab plane and 35.1 along c, with a harmonic mean of 31.1."]}, "run_times": {"this_property": ["r²SCAN+rVV10 single point with band energies (8 atoms, 200 k-points, bands at 46 k-points): 26 s on 4 vCPUs (AMD EPYC).", "r²SCAN+rVV10 single point with band energies, 4 runs (8 atoms, 200 k-points): from 14 s (bands at 100 k-points) to 25 s (bands at 320 k-points) on 16 vCPUs (AMD EPYC), summing to 82 s.", "BoltzTraP2, band interpolation and Boltzmann transport, 3 runs (8 atoms): from 3 s (2 bands, 46 irreducible k-points) to 4 s (3 bands, 288 irreducible k-points) on 4 vCPUs (Intel Xeon), summing to 11 s.", "Together these used 24 vCPU-minutes."]}}